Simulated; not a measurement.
{"formula": "AlSiO3", "space_group": "P-31m", "property": "point defect", "of": {"defect": "O vacancy"}, "method": {"name": "HSE06 supercell at one k-point, with the atoms held where r²SCAN left them after a search in PBEsol, and corrected for its size", "program": "VASP 6.6.1, with our DFT code for the band gap and the permittivities, and pydefect 0.10.1 for the correction", "known_error": "Seven anion vacancies' levels were 0.5 eV from measured ones on average."}, "notes": ["Charges from +2 to −4 were calculated, in a supercell of 80 atoms whose images lie 9.9 Å apart. There, at one mean-value k-point, away from Γ, VASP relaxed 20 defect structures with PBEsol, and then, with r²SCAN, the best at each charge that the defect held. A relaxation stops, often at its first step in the second functional, once it is predicted to gain under 4 meV more in the first or 8 meV in the second, and that gain is counted. One that runs out of steps may have up to 50 meV left. The size correction (after Kumagai and Oba) uses a static permittivity of 6.7 to 6.8 by axis.", "The remaining notes are on the crystal's structure and ground state.", "The gap in r²SCAN is typically 20 to 30% too narrow, by our tests."], "caution": "Some of these results are doubtful; see the notes after them.", "structure": {"cell": {"a": 4.712, "c": 5.587}, "sites": [["Al", "2c", "1/3", "2/3", 0], ["Si", "2e", 0, 0, 0.292], ["O", "6k", 0.33, 0, 0.1871]], "relaxed_in": "r²SCAN", "starting_structure": "a calculated one from the Alexandria database"}, "values": {"host_band_gap_eV": 6.81, "stable_charges": null, "transition_levels": [{"charges": "+2/+1", "above_valence_band_eV": 1.91, "below_conduction_band_eV": 4.9}, {"charges": "+1/0", "above_valence_band_eV": 2.18, "below_conduction_band_eV": 4.63}, {"charges": "0/-1", "above_valence_band_eV": 5.88, "below_conduction_band_eV": 0.94}, {"charges": "-1/-4", "above_valence_band_eV": null, "below_conduction_band_eV": null}]}, "ground_state": {"method": "r²SCAN", "program": "our DFT code", "energy_above_hull_meV_per_atom": 82, "magnetic_order": "none"}, "notes_on_the_results": {"notes": ["VASP then ran HSE06 on seven of the defect's structures and on the perfect cell, with the atoms held. Those are the states that were stable in r²SCAN or might become so, and the hybrid hasn't tested any other charge. The valence-band top is the perfect cell's highest level, moved by r²SCAN's step from its k-point to the true top, and the gap of 6.8 eV is HSE06's by our DFT code.", "The study in r²SCAN has these doubts. At a charge of −3, but for the move of the conduction-band bottom to HSE06's, electrons are bound hardly more deeply than in the perfect crystal, if at all, and may lie on the host. So that charge isn't counted. The closed shell at a charge of −2 came out unstable beside a stable open one, from whose structure it wasn't started. So a lower form or spin of it may have been missed, and its energy and levels aren't settled. Whether a charge more negative than −2 is stable isn't known, since that turns on an energy that this method can't give. The hybrid ran only on its structures, so a level beside a charge of −2 and −3 isn't settled here either.", "As the Fermi level rises through the gap, the defect's charge seems to go from +2 to +1, then 0, then −1, then −4. (+2/+1) lies 1.91 eV above the valence-band top and 4.90 eV below the conduction-band bottom. (+1/0) lies 2.18 eV above the valence-band top and 4.63 eV below the conduction-band bottom. (0/−1) lies 5.88 eV above the valence-band top and 0.94 eV below the conduction-band bottom. (−1/−4) isn't settled, and came out 6.54 eV above the valence-band top and 0.28 eV below the conduction-band bottom. It takes more than one electron at once (negative U), and there the charge −2 lies 0.22 eV higher and −3 lies 0.06 eV higher.", "Counting from the valence-band top, the study from r²SCAN's energies, in the same gap, has (+2/+1) at 1.80 eV; (+1/0) at 2.25 eV; (0/−1) at 5.85 eV; (−1/−3) at 6.52 eV; (−3/−4) at 6.55 eV. Not all of that study's levels are settled.", "At a charge of 0, its nearest Si (at first 1.66 Å away) moves about 0.15 Å inwards, and its 2 nearest Al (at first 1.89 Å away) move about 0.05 Å outwards. At a charge of −1, with one unpaired electron and 74% of the atoms' spin on two Si, two Al and one O, its nearest Si (at first 1.66 Å away) moves about 0.15 Å inwards, and its 2 nearest Al (at first 1.89 Å away) move about 0.05 Å inwards. At a charge of +1, with one unpaired electron and 43% of the atoms' spin on one Si, its nearest Si (at first 1.66 Å away) moves about 0.1 Å outwards, and its 2 nearest Al (at first 1.89 Å away) move about 0.2 Å outwards. At a charge of +2, one Si atom nearby moves 1.1 Å away from the site, and then has 3 O at 1.62 to 1.97 Å. At a charge of −4, one Si atom nearby moves 1.8 Å, into the empty site, and then has 1 Si at 2.32 Å and 2 Al at 2.42 Å.", "That near the conduction-band bottom, and at so high a charge, (−1/−4) may not lie in the gap at all, given the error of the correction for the cell's size.", "At a charge of −4 it has in effect become Si on O's site beside a vacancy of Si. No barrier to that change was calculated, so a plain vacancy may persist, with other levels. Only the nearest neighbours are listed, so longer bonds may be left out.", "In the study in r²SCAN, the last electron at a charge of −1 is bound hardly more deeply, if at all, than one that traps itself in the perfect crystal, which gains 1.11 eV with its self-interaction avoided. So it may belong or pass to the host, and that charge may not be stable. HSE06 often makes so wide a gap too narrow, by a few tenths of an eV or, in the widest, by over 2 eV, so levels may lie further from one edge or both than is given, and one just inside the true gap may be missed."]}, "run_times": {"this_property": ["Our DFT code, r²SCAN single point (10 atoms, 100 k-points): 5 s on 4 vCPUs (AMD EPYC).", "Our DFT code, HSE06 single point with band energies (10 atoms, 4×4×4 k-mesh, bands at 5 k-points): 12 s on 16 vCPUs (AMD EPYC).", "Our DFT code, r²SCAN single point with band energies (10 atoms, 6×6×6 k-mesh, bands at 4 k-points): 6 s on 4 vCPUs (AMD EPYC).", "Our DFT code, r²SCAN DFPT Γ-point phonons, permittivity and Born charges with their ground state (10 atoms, 100 k-points, further k-points of its own for the field's response): 13 s on 16 vCPUs (AMD EPYC).", "pydefect, finite-size charge corrections, 29 runs: 2 to 3 s each on 4 vCPUs (AMD EPYC), summing to 69 s.", "Its runs, timed or not, include those on the perfect crystal, and the semilocal search for the defect's structures."]}}